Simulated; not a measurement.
{"formula": "ZnInGaO4", "crystal": "ordered InGaZnO4", "space_group": "R3m", "property": "how much a point defect lowers the lattice thermal conductivity", "of": {"defect": "B on In's site", "site": "3a (0, 0, 0.2153)", "charge": 0, "unpaired_electrons": 0, "guest's_distance_from_that_site_in_r²SCAN_Å": 1.01, "masses_amu": {"B": 10.8, "In": 114.8}, "1e20_per_cm3_as_percent_of_the_atoms": 0.12}, "series": ["Defects on In's site in ordered InGaZnO4, at a charge of 0, as scatterers of heat", "B on In's site in ordered InGaZnO4, at each charge, as a scatterer of heat", "B on In's site in different crystals, at a charge of 0, as a scatterer of heat"], "method": {"programs": "VASP 6.6.1 for the forces, phono3py 4.13 for three-phonon scattering and the Boltzmann equation, FourPhonon 1.3 for four-phonon scattering, and our own scripts for the sum over the three lowest branches, isotope scattering (by Tamura's formula), relaxations, force constants and T-matrix", "steps": ["The defect's spin and starting structure were taken from a separate search of ours in VASP, among several structures. By that search's energies in r²SCAN, set against HSE06's band edges, this is its stable charge for Fermi levels from 0.64 to 3.03 eV above the valence-band top, in a gap of 3.03 eV.", "It was relaxed in r²SCAN in supercells of 63 and 175 sites, and from r²SCAN's structure in HSE06 and in PBEsol in 63, each at that method's own lattice constants. Its distances and stretching constants are given for the large supercell in r²SCAN, and for the small one in the other two.", "In each of those, force constants were calculated for the guest and its first neighbours, and for any far-moved or spin-bearing atoms and their neighbours, by moves of ±0.02 Å, with symmetry used for equivalent atoms. In r²SCAN's small supercell that was done for the nearest 18 atoms, out to about the second neighbours, and every method takes the outer ones' part from there. HSE06 and PBEsol take the change from the small supercell to the large one from r²SCAN. Further out, to about 9 Å, the change in the force constants comes from the defect's strain and the pure crystal's third-order constants.", "Each phonon's rate of scattering is the T-matrix's, which holds to all orders for one defect in an endless crystal (after Mingo and others, 2010). It's averaged over the defect's orientations, multiplied by the concentration, and added to the phonon's other rates. A rate that is given for a frequency is a weighted mean over the phonons within about 12% of it, each scaled to it as the fourth power (or within about 20% and as the square, for the pure crystal's). So near a sharp resonance it can be far from the rate at that very frequency. Mass and bonds interfere, so their separate parts don't add up to the whole. A resonance here is a frequency at which one scattering channel's phase shift rises through an odd multiple of π/2, where that channel scatters as strongly as it can. It may be sharp or very broad, and is counted only if the shift goes on by at least 0.1π before it falls back. The shifts are found with the crystal's spectrum smoothed over about 0.2% of its highest frequency, so a resonance that needs a sharper feature of that spectrum, such as a flat band's edge, isn't counted. In 200 tests on coarser grids of frequencies and wavevectors, 96% gave the same result within 3%. In the others the lowest resonance moved by up to 60%, or was found on only one grid.", "The pure crystal was relaxed in each method, at 0 K and with no thermal expansion. HSE06's was relaxed in r²SCAN with the hybrid's change in the forces and stress added, as found in a supercell of 63 atoms.", "Its harmonic force constants come from moving each atom by ±0.02 Å, in r²SCAN in a supercell of 224 atoms. HSE06's and PBEsol's are those, plus the method's own difference from r²SCAN in 63 atoms. Each supercell has one k-point, away from Γ, and a cutoff of 420 eV. The dipoles' long-range part has VASP's Born charges in PBEsol, and the electronic permittivity in r²SCAN from our DFT code. It's multiplied by 1.07 in HSE06 and 0.89 in PBEsol, as fitted to their distant force constants.", "Its third- and fourth-order constants were fitted to the forces in small, randomly shaken supercells, in r²SCAN and in PBEsol. HSE06 has no fit of its own. It takes r²SCAN's, with the third order multiplied by 0.97, the ratio of the two methods' cubic forces in one shaken supercell.", "The conductivity is the lattice's alone, with three-phonon, four-phonon and natural isotope scattering, and is a mean over directions unless one is named. Relaxation times were summed over a mesh of 4,761 wavevectors, except in the three lowest branches, which our own script summed over 6,000 distinct ones that crowd towards Γ. There the three- and four-phonon rates are interpolated, with the three-phonon ones near Γ calculated on meshes two and four times as fine. For longer waves than were calculated, both are taken to fall as the square of the frequency. What the full solution of the Boltzmann equation adds to the relaxation times' result was taken from a mesh of 729 wavevectors, and the tunnelling between branches was added."], "known_error": "This method missed our pass mark against measurements at 300 K. For 11 impurities that give few free carriers, r²SCAN's added thermal resistivity is typically off by a factor of 1.6, either way, where the mark was 1.5. The worst three are off by 2.5 to 3, and the conductivity itself typically by 22%. Of 21 pairs of their samples that differ clearly, 15 are in the right order. A twelfth impurity gave no result. No oxide is in that check. The change in the force constants is cut off beyond the nearest atoms, in every method alike. Against r²SCAN's own forces for a frozen sound wave, on ten dopants, that put the bonds' part of the scattering off by about 10% in the middle of the acoustic band, and by a typical factor of 1.5 (2.7 at worst) at the lowest frequencies tested, either way. Against published calculations of 12 defects, r²SCAN's added resistivity is within 40% for nine. For three shallow dopants it's about two to four times smaller than theirs, which we haven't explained."}, "results": {"r²SCAN": {"mean_conductivity_at_300_K_W_per_m_K": {"pure": 24.6, "1e17 per cm³": 24.6, "1e18 per cm³": 24.5, "1e19 per cm³": 23.3, "1e20 per cm³": 17.4, "1e21 per cm³": 8.61}, "defects_per_cm3_that_lower_it_by": {"a tenth": 2e+19, "half": 3.6e+20}, "with_1e20_defects_per_cm3": {"fall_at_300_K_percent": 29, "added_thermal_resistivity_at_300_K_m_K_per_kW": 17, "conductivity_at_300_K_with_part_of_the_scattering_W_per_m_K": {"the change of mass alone": 22.8, "the change of the bonds alone": 17.1}, "other_conductivities_W_per_m_K": {"across c, at 300 K": {"pure": 27.8, "with_defects": 18.9}, "along c, at 300 K": {"pure": 18.2, "with_defects": 14.5}, "at 200 K": {"pure": 43.5, "with_defects": 26.5}, "at 400 K": {"pure": 17.2, "with_defects": 13.2}, "at 600 K": {"pure": 10.6, "with_defects": 8.86}, "with boundaries that limit free paths to 20 nm, at 300 K": {"pure": 5.76, "with_defects": 4.48}, "with boundaries that limit free paths to 100 nm, at 300 K": {"pure": 10.4, "with_defects": 7.11}, "with boundaries that limit free paths to 1000 nm, at 300 K": {"pure": 17.0, "with_defects": 11.1}}, "below_which_half_of_the_heat_is_carried_by_relaxation_times_at_300_K": {"frequency_THz": {"pure": 1.7}, "free_path_nm": {"pure": 180}}, "mean_scattering_rates_of_phonons_at_300_K_per_ns": {"0.5 THz": {"by_the_defects": 0.11, "by_their_mass_alone": 0.013, "by_their_bonds_alone": 0.099, "in_the_pure_crystal": 1.8}, "1 THz": {"by_the_defects": 1.9, "by_their_mass_alone": 0.19, "by_their_bonds_alone": 1.8, "in_the_pure_crystal": 8.0}, "1.5 THz": {"by_the_defects": 11, "by_their_mass_alone": 0.89, "by_their_bonds_alone": 11, "in_the_pure_crystal": 21}, "2 THz": {"by_the_defects": 31, "by_their_mass_alone": 1.7, "by_their_bonds_alone": 32, "in_the_pure_crystal": 37}, "3 THz": {"by_the_defects": 84, "by_their_mass_alone": 13, "by_their_bonds_alone": 97, "in_the_pure_crystal": 130}, "4 THz": {"by_the_defects": 130, "by_their_mass_alone": 30, "by_their_bonds_alone": 120, "in_the_pure_crystal": 170}}}, "lowest_resonance": {"frequency_THz": 2.4}, "the_guest's_neighbours": [{"to": "3 O", "distance_Å": 1.42, "stretching_constant_eV_per_Å2": 15.7}, {"to": "3 O", "distance_Å": 3.0, "stretching_constant_eV_per_Å2": -0.9}], "In's_neighbours_in_the_pure_crystal": [{"to": "6 O", "distance_Å": 2.19, "stretching_constant_eV_per_Å2": 4.3}], "principal_stiffnesses_against_moving_that_atom_alone_eV_per_Å2": {"B": [16.0, 35.8, 35.8], "In in the pure crystal": [10.3, 19.5, 19.5]}}, "HSE06": {"mean_conductivity_at_300_K_W_per_m_K": {"pure": 25.5, "1e17 per cm³": 25.5, "1e18 per cm³": 25.3, "1e19 per cm³": 23.7, "1e20 per cm³": 17.2, "1e21 per cm³": 8.36}, "defects_per_cm3_that_lower_it_by": {"a tenth": 1.6e+19, "half": 3e+20}, "with_1e20_defects_per_cm3": {"fall_at_300_K_percent": 33, "added_thermal_resistivity_at_300_K_m_K_per_kW": 19, "conductivity_at_300_K_with_part_of_the_scattering_W_per_m_K": {"the change of mass alone": 23.7, "the change of the bonds alone": 16.8}, "other_conductivities_W_per_m_K": {"across c, at 300 K": {"pure": 28.7, "with_defects": 18.4}, "along c, at 300 K": {"pure": 19.1, "with_defects": 14.7}, "at 200 K": {"pure": 44.8, "with_defects": 25.7}, "at 400 K": {"pure": 17.8, "with_defects": 13.0}, "at 600 K": {"pure": 11.0, "with_defects": 8.87}, "with boundaries that limit free paths to 20 nm, at 300 K": {"pure": 5.88, "with_defects": 4.45}, "with boundaries that limit free paths to 100 nm, at 300 K": {"pure": 10.7, "with_defects": 6.91}, "with boundaries that limit free paths to 1000 nm, at 300 K": {"pure": 17.4, "with_defects": 10.6}}, "below_which_half_of_the_heat_is_carried_by_relaxation_times_at_300_K": {"frequency_THz": {"pure": 1.7}, "free_path_nm": {"pure": 180}}, "mean_scattering_rates_of_phonons_at_300_K_per_ns": {"0.5 THz": {"by_the_defects": 0.12, "by_their_mass_alone": 0.012, "by_their_bonds_alone": 0.11, "in_the_pure_crystal": 1.7}, "1 THz": {"by_the_defects": 2.3, "by_their_mass_alone": 0.18, "by_their_bonds_alone": 2.1, "in_the_pure_crystal": 8.2}, "1.5 THz": {"by_the_defects": 15, "by_their_mass_alone": 0.87, "by_their_bonds_alone": 15, "in_the_pure_crystal": 20}, "2 THz": {"by_the_defects": 48, "by_their_mass_alone": 1.8, "by_their_bonds_alone": 52, "in_the_pure_crystal": 35}, "3 THz": {"by_the_defects": 77, "by_their_mass_alone": 12, "by_their_bonds_alone": 90, "in_the_pure_crystal": 120}, "4 THz": {"by_the_defects": 140, "by_their_mass_alone": 29, "by_their_bonds_alone": 140, "in_the_pure_crystal": 170}}}, "lowest_resonance": {"frequency_THz": 2.4}, "the_guest's_neighbours": [{"to": "3 O", "distance_Å": 1.42, "stretching_constant_eV_per_Å2": 16.2}, {"to": "3 O", "distance_Å": 3.02, "stretching_constant_eV_per_Å2": -0.9}], "In's_neighbours_in_the_pure_crystal": [{"to": "6 O", "distance_Å": 2.19, "stretching_constant_eV_per_Å2": 4.1}], "principal_stiffnesses_against_moving_that_atom_alone_eV_per_Å2": {"B": [16.7, 38.0, 38.0], "In in the pure crystal": [10.3, 19.5, 19.5]}}, "PBEsol": {"mean_conductivity_at_300_K_W_per_m_K": {"pure": 23.3, "1e17 per cm³": 23.3, "1e18 per cm³": 23.2, "1e19 per cm³": 21.9, "1e20 per cm³": 16.3, "1e21 per cm³": 7.98}, "defects_per_cm3_that_lower_it_by": {"a tenth": 1.9e+19, "half": 3.4e+20}, "with_1e20_defects_per_cm3": {"fall_at_300_K_percent": 30, "added_thermal_resistivity_at_300_K_m_K_per_kW": 19, "conductivity_at_300_K_with_part_of_the_scattering_W_per_m_K": {"the change of mass alone": 21.6, "the change of the bonds alone": 16.0}, "other_conductivities_W_per_m_K": {"across c, at 300 K": {"pure": 26.2, "with_defects": 17.5}, "along c, at 300 K": {"pure": 17.5, "with_defects": 13.7}, "at 200 K": {"pure": 41.0, "with_defects": 24.6}, "at 400 K": {"pure": 16.3, "with_defects": 12.3}, "at 600 K": {"pure": 10.2, "with_defects": 8.41}, "with boundaries that limit free paths to 20 nm, at 300 K": {"pure": 5.48, "with_defects": 4.24}, "with boundaries that limit free paths to 100 nm, at 300 K": {"pure": 9.81, "with_defects": 6.64}, "with boundaries that limit free paths to 1000 nm, at 300 K": {"pure": 16.0, "with_defects": 10.3}}, "below_which_half_of_the_heat_is_carried_by_relaxation_times_at_300_K": {"frequency_THz": {"pure": 1.6}, "free_path_nm": {"pure": 190}}, "mean_scattering_rates_of_phonons_at_300_K_per_ns": {"0.5 THz": {"by_the_defects": 0.14, "by_their_mass_alone": 0.014, "by_their_bonds_alone": 0.12, "in_the_pure_crystal": 1.9}, "1 THz": {"by_the_defects": 2.4, "by_their_mass_alone": 0.2, "by_their_bonds_alone": 2.3, "in_the_pure_crystal": 8.4}, "1.5 THz": {"by_the_defects": 15, "by_their_mass_alone": 0.96, "by_their_bonds_alone": 15, "in_the_pure_crystal": 22}, "2 THz": {"by_the_defects": 40, "by_their_mass_alone": 1.8, "by_their_bonds_alone": 42, "in_the_pure_crystal": 40}, "3 THz": {"by_the_defects": 95, "by_their_mass_alone": 12, "by_their_bonds_alone": 120, "in_the_pure_crystal": 120}, "4 THz": {"by_the_defects": 120, "by_their_mass_alone": 29, "by_their_bonds_alone": 110, "in_the_pure_crystal": 190}}}, "lowest_resonance": {"frequency_THz": 2.3}, "the_guest's_neighbours": [{"to": "3 O", "distance_Å": 1.43, "stretching_constant_eV_per_Å2": 15.2}, {"to": "2 O", "distance_Å": 2.99, "stretching_constant_eV_per_Å2": -0.9}, {"to": "1 O", "distance_Å": 3.0, "stretching_constant_eV_per_Å2": -0.8}], "In's_neighbours_in_the_pure_crystal": [{"to": "6 O", "distance_Å": 2.19, "stretching_constant_eV_per_Å2": 4.1}], "principal_stiffnesses_against_moving_that_atom_alone_eV_per_Å2": {"B": [14.0, 35.1, 35.1], "In in the pure crystal": [9.7, 18.4, 18.4]}}}, "agreement": "At 300 K, 1e20 of these defects per cm³ lower the mean conductivity by 29% in r²SCAN, 33% in HSE06 and 30% in PBEsol. So the methods agree closely on the added resistivity, whose largest value is 1.13 times the smallest. Beside that of the In that it replaces, the guest's mean stiffness is 78% higher in r²SCAN, 88% higher in HSE06 and 81% higher in PBEsol. In every method the change of the bonds alone scatters more than that of mass. The lowest resonance is at 2.4 THz in r²SCAN, 2.4 THz in HSE06 and 2.3 THz in PBEsol.", "structure": {"host": {"cell_in_Å": {"r²SCAN": {"a": 3.317, "c": 25.809}, "HSE06": {"a": 3.313, "c": 25.837}, "PBEsol": {"a": 3.317, "c": 25.791}}, "sites_in_r²SCAN": [["Zn", "3a", 0.0, 0.0, -0.0004], ["In", "3a", 0.0, 0.0, 0.2153], ["Ga", "3a", 0.0, 0.0, 0.4313], ["O", "3a", 0.0, 0.0, 0.0973], ["O", "3a", 0.0, 0.0, 0.3548], ["O", "3a", 0.0, 0.0, 0.507], ["O", "3a", 0.0, 0.0, 0.9232]], "starting_structure": "a calculated one from the Materials Project"}, "the_guest's_place_in_r²SCAN_as_fractions_of_the_cell": [0.0, 0.0, 0.254], "nearby_atoms_in_r²SCAN_in_Å_from_the_guest_with_x_along_a_and_y_in_the_plane_of_a_and_b": [["B", 0.0, 0.0, 0.0], ["O", -1.23, 0.71, 0.08], ["O", 0.0, -1.42, 0.08], ["O", 1.23, 0.71, 0.08], ["O", 0.0, 0.0, 2.69], ["Zn", -1.64, 0.95, 2.09], ["Zn", 0.0, -1.9, 2.09], ["Zn", 1.64, 0.95, 2.09], ["O", -1.79, -1.04, -2.18], ["O", 0.0, 2.07, -2.18], ["O", 1.79, -1.04, -2.18], ["In", 1.66, -2.79, -1.07], ["In", 1.59, 2.84, -1.07], ["In", -1.59, 2.84, -1.07], ["In", 3.25, -0.04, -1.07], ["In", -3.25, -0.04, -1.07], ["In", -1.66, -2.79, -1.07]]}, "notes": {"on all the methods": ["These values are for this defect alone, spread at random, with no clusters or precipitates. The higher concentrations may be far more than the crystal can dissolve.", "In r²SCAN the guest has moved 1.0 Å off the site of the In that it replaces, so it isn't a plain substitution, and is more like an interstitial beside a vacancy.", "In r²SCAN the defect has less symmetry in the small supercell than in the large one. So where HSE06 and PBEsol split neighbours or stiffnesses that are alike in r²SCAN, that's probably their small supercell's doing.", "Spin–orbit coupling is left out.", "In r²SCAN, the added resistivity at 1e20 per cm³ changes by 0.16% without the finest mesh of wavevectors, by relaxation times, and by 0.57% if the second neighbours' own force constants come from the strain alone.", "The real material's atoms are disordered, which scatters phonons strongly. This ordered model conducts much better, so a defect lowers its conductivity by a larger share.", "The pure crystal's own force constants and scattering rates were calculated once beforehand, in 1,491 core-hours, which the runs below leave out."]}, "run_times": ["r²SCAN relaxation in VASP (63 atoms): 1,129 s on 16 vCPUs (AMD EPYC).", "r²SCAN force constants in VASP, 3 runs (63 atoms): 1,032 to 3,478 s each on 16 vCPUs (AMD EPYC).", "the change in the force constants, and the supercell's stability, 4 runs: 1 to 2 s each on 4 vCPUs (AMD EPYC, Intel Xeon).", "r²SCAN relaxation in VASP (175 atoms): 1,343 s on 32 vCPUs (Intel Xeon).", "r²SCAN force constants in VASP, 5 runs (175 atoms): 2,621 to 4,668 s each on 32 vCPUs (AMD EPYC).", "the T-matrix, and the Boltzmann equation in phono3py, 3 runs: 186 to 282 s each on 16 vCPUs (AMD EPYC, Intel Xeon).", "the scattering's phase shifts, for any resonances, 3 runs: 61 to 98 s each on 16 vCPUs (AMD EPYC, Intel Xeon).", "HSE06 relaxation in VASP (63 atoms): 771 s on 16 vCPUs (Intel Xeon).", "HSE06 force constants in VASP, 10 runs (63 atoms): 1,378 to 2,506 s each on 16 vCPUs (AMD EPYC, Intel Xeon).", "PBEsol relaxation in VASP (63 atoms): 282 s on 16 vCPUs (AMD EPYC).", "PBEsol force constants in VASP (63 atoms): 3,324 s on 16 vCPUs (AMD EPYC)."]}